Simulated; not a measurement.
{"formula": "Lu2O3", "space_group": "Ia-3", "property": "relaxed structure and ground state", "method": {"name": "revPBE", "program": "dft", "in_general": "The crystal is relaxed with density functional theory in a plane-wave PAW code, using revPBE, a GGA functional, with spin. DFT starts from a learned potential's guess (PET-MAD or PET-OMat) where that lies near the starting structure, and from the starting structure too where the guess goes far. A few collinear magnetic orders are tried wherever a moment survives, and the relaxation keeps the starting symmetry unless such an order lowers it. All this is at 0 K, for perfectly ordered crystals, without zero-point energy, spin–orbit coupling, a Hubbard U or long-range dispersion forces."}, "values": {"volume_Å3_per_atom": 14.53, "density_g_per_cm3": 9.1, "formation_energy_eV_per_atom": -3.364, "band_gap_eV": 3.64, "least_direct_gap_eV": 3.64, "magnetic_order": "none"}, "structure": {"cell": {"a": 10.514}, "sites": [["Lu", "8a", 0, 0, 0], ["Lu", "24d", 0.2832, 0, 0.25], ["O", "48e", 0.0975, 0.1416, 0.63]], "relaxed_in": "revPBE", "starting_structure": "a published one from the Crystallography Open Database, whose coordinates are uncertain", "before_relaxation": {"space_group": "Ia-3", "cell": {"a": 10.396}, "sites": [["Lu", "8a", 0, 0, 0], ["Lu", "24d", 0.28, 0, 0.25], ["O", "48e", 0.105, 0.135, 0.63]]}}, "measured": ["Measured at an unlisted temperature: a = 10.396 Å (Bommer, Zeitschrift für anorganische und allgemeine Chemie 241, 273, 1939; COD 1537844). Cells that old were often given in kX units, and so may be 0.2% too short. The relaxed volume is 3.4% larger. Only the cell is compared, since that entry's coordinates are uncertain."], "notes_on_the_results": {"notes": ["Relaxed Lu₂O₃: space group Ia-3, 40 atoms in the primitive cell, 14.53 Å³ per atom, 9.10 g/cm³", "Neighbours: Lu1 has 6 O at 2.27 Å [LuO₆ octahedron, angles 80 to 100°]. Lu2 has 6 O (2 at 2.22, 2 at 2.25 and 2 at 2.32 Å). O has 4 Lu at 2.22 to 2.32 Å. The shortest Lu–Lu distance is 3.48 Å.", "Formation energy: −3.364 eV per atom, from hcp Lu (space group P6_3/mmc) and O₂ molecules.", "Magnetism: no moments survive from a start with parallel spins.", "Band gap (revPBE): 3.64 eV, direct, at Γ."]}, "run_times": {"this_calculation": ["The learned potential PET-MAD, first guess at the structure, which DFT may not use (40 atoms): 10 s on 4 vCPUs (Intel Xeon).", "revPBE single point, 2 runs (40 atoms): 16 s (4×4×4 k-mesh) and 32 s (3×3×3 k-mesh, spin-polarised) on 4 vCPUs (AMD EPYC).", "revPBE relaxation (40 atoms, 3×3×3 k-mesh, 6 steps): 31 s on 16 vCPUs (AMD EPYC).", "revPBE single point with band energies (40 atoms, 3×3×3 k-mesh, bands at 25 k-points): 11 s on 16 vCPUs (AMD EPYC).", "revPBE single point with band energies (40 atoms, 3×3×3 k-mesh, bands at 2 k-points): 14 s on 4 vCPUs (AMD EPYC).", "Together these used 16 vCPU-minutes."]}}